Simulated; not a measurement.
{"formula": "MnRuAs4", "space_group": "P2/m", "property": "relaxed structure and formation energy", "method": {"name": "r²SCAN", "program": "dft", "known_error": "On magnetic metals in our tests, it missed measured formation enthalpies by 0.08 eV per atom and volumes by 2% on average. Its competing phases and elements may have used any of our builds. Put on one zero, their energies agreed within 0.13 meV per atom in nine of ten, but about one magnetic run in fifty ended in another state."}, "notes": ["A learned potential took the relaxation's first steps, and DFT finished it. No distortion of lower symmetry was looked for, except any that an order of spins or orbitals brings, so the crystal may be unstable against one.", "The hull is built from a list of measured and predicted phases of these elements, in the same method. Most of those were relaxed by a learned potential and then loosely by DFT, which in a few left the potential's cell as it was.", "In our tests the cohesive energies of 22 transition metals missed by 0.4 eV per atom on average, and a compound carries its elements' errors in proportion.", "The states at the Fermi level are averaged over about 0.1 eV.", "A label such as As1 counts that element's sites, in the structure's order.", "Our list of phases has no other structure of this formula, so none was compared.", "r²SCAN can give a metal moments that are too large, or that the real one lacks, and can choose the wrong order."], "caution": "Some of these results are doubtful; see the notes after them.", "structure": {"cell": {"a": 5.41, "b": 3.07, "c": 6.217, "beta": 90.08}, "sites": [["Mn", "1a", 0, 0, 0], ["Ru", "1h", 0.5, 0.5, 0.5], ["As", "2m", 0.1734, 0, 0.6292], ["As", "2n", 0.3272, 0.5, 0.1326]], "relaxed_in": "r²SCAN", "before_relaxation": {"source": "a calculated one from the Open Quantum Materials Database", "space_group": "P2/m", "cell": {"a": 5.441, "b": 2.96, "c": 6.188, "beta": 90.45}, "sites": [["Mn", "1a", 0, 0, 0], ["Ru", "1h", 0.5, 0.5, 0.5], ["As", "2m", 0.1705, 0, 0.6388], ["As", "2n", 0.3174, 0.5, 0.1319]]}}, "values": {"formation_energy_eV_per_atom": -0.331, "energy_above_hull_meV_per_atom": 44, "cohesive_energy_eV_per_atom": 3.83, "band_gap_eV": 0.0, "states_at_fermi_level_per_eV_per_atom": 0.42, "unenhanced_sommerfeld_coefficient_mJ_per_K2_per_mol_of_atoms": 0.98, "density_g_per_cm3": 7.33, "volume_Å3_per_atom": 17.21, "magnetic_order": "antiferromagnetic", "kind_of_order_is_decided_in_this_method": true, "net_moment_μB_per_formula_unit": 0.0, "dimensions_of_bonding": 3, "is_polar": false, "nearest_neighbours_Å": {"As–As": 2.47, "Ru–As": 2.47, "Mn–As": 2.48}, "neighbours": {"Mn": "6 As (4 at 2.48 and 2 at 2.49 Å) and 2 Mn at 3.07 Å [MnAs₆ octahedron, angles 76 to 104°]", "Ru": "6 As (2 at 2.47 and 4 at 2.48 Å) and 2 Ru at 3.07 Å [RuAs₆ octahedron, angles 77 to 103°]", "As1": "1 As at 2.47 Å, 2 Ru at 2.48 Å and 1 Mn at 2.49 Å", "As2": "1 Ru at 2.47 Å, 2 Mn at 2.48 Å and 1 As at 2.49 Å"}, "lowest_mixture_of_other_formulas": [{"formula": "RuAs2", "space_group": "Pnnm", "share_of_atoms": 0.5, "formation_energy_eV_per_atom": -0.451, "structure_is_from": "the Materials Project"}, {"formula": "MnAs", "space_group": "P6_3/mmc", "share_of_atoms": 0.333, "formation_energy_eV_per_atom": -0.446, "structure_is_from": "the Materials Project"}, {"formula": "As", "share_of_atoms": 0.167}], "energy_above_that_mixture_meV_per_atom": 44}, "notes_on_the_results": {"notes": ["Through its 6 As, Mn shares edges with 2 Mn, and corners with 8 Ru. Through its 6 As, Ru shares edges with 2 Ru, and corners with 8 Mn.", "The formation energy is relative to antiferromagnetic δ-Mn (lower in r²SCAN than its usual form), hcp Ru and black As (not its usual form).", "The relaxed crystal is itself among the listed phases, one from OQMD.", "A non-collinear magnetic order, of which none was calculated, is likely to be lower."]}, "run_times": {"relaxation_and_ground_state": ["The learned potential PET-OMat, first guess at the structure, which DFT may not use (6 atoms): 12 s on 4 vCPUs (AMD EPYC).", "r²SCAN single point, 22 runs: from 7 s (6 atoms, 96 k-points, spin-polarised) to 2.2 min (24 atoms, 120 k-points, spin-polarised, light settings) on 4 vCPUs, summing to 14 min.", "r²SCAN single point, 2 runs (spin-polarised): 11 s (12 atoms, 160 k-points, light settings) and 16 s (6 atoms, 840 k-points) on 16 vCPUs (Intel Xeon).", "r²SCAN relaxation (6 atoms, 360 k-points, spin-polarised, 8 steps): 48 s on 4 vCPUs (Intel Xeon Platinum 8375C).", "r²SCAN relaxation (12 atoms, 192 k-points, spin-polarised, 7 steps): 5 s on one H100 GPU.", "r²SCAN relaxation, 2 runs (12 atoms, spin-polarised): 26 s (420 k-points, 5 steps) and 33 s (180 k-points, 8 steps) on 16 vCPUs (AMD EPYC).", "r²SCAN single point, 2 runs (6 atoms, spin-polarised, light settings): 32 s (256 k-points) and 52 s (294 k-points) on 4 vCPUs (Intel Xeon 6975P-C).", "r²SCAN single point with band energies (12 atoms, 420 k-points, bands at 300 k-points, spin-polarised): 6.0 min on 4 vCPUs (Intel Xeon Platinum 8259CL).", "Together these used 1.9 vCPU-hours and 5 s of an H100."]}}